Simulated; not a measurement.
{"formula": "PtSiS", "space_group": "Pbca", "property": "electric field gradients and quadrupole couplings", "method": {"name": "r²SCAN", "program": "dft", "known_error": "In our tests on 74 crystals, 83 quadrupole couplings of various elements lay typically 10% from the measured ones, and within 25% four times in five, though small ones can be far off."}, "notes": ["The gradients are for atoms at rest. Vzz is the tensor's principal value of largest size. A coupling is the size of eQVzz/h, for the isotope's tabulated quadrupole moment Q (Stone, IAEA, INDC(NDS)-0833, 2021).", "Spin–orbit coupling is left out, which can move the gradients at and beside Pt. In our tests it moved some heavy elements' by next to nothing, and Bi's in Bi₂Se₃ by over half.", "The remaining notes are on the crystal's structure and ground state.", "The gap in r²SCAN is typically 20 to 30% too narrow, by our tests."], "values": {"sites": {"Pt": {"Vzz_1e21_V_per_m2": null}, "Si": {"Vzz_1e21_V_per_m2": 3.71, "asymmetry": 0.39}, "S": {"Vzz_1e21_V_per_m2": 2.06, "asymmetry": 0.73, "Vzz_axis": "at 13° to its shortest bond (to Si)", "isotope": "33S", "quadrupole_coupling_size_MHz": 3.45, "highest_NQR_line_MHz": 1.87}}}, "structure": {"cell": {"a": 5.802, "b": 5.831, "c": 11.79}, "sites": [["Pt", "8c", 0.0131, 0.1977, 0.1216], ["Si", "8c", 0.1112, 0.6821, 0.5686], ["S", "8c", 0.1127, 0.0998, 0.3251]], "relaxed_in": "r²SCAN", "starting_structure": "a guess, made by putting other elements into another crystal's structure, and relaxing or resizing it with learned potentials"}, "ground_state": {"method": "r²SCAN", "program": "dft", "energy_above_hull_meV_per_atom": 5, "magnetic_order": "none"}, "notes_on_the_results": {"notes": ["In 10²¹ V/m², Vzz comes out as −8.34 (asymmetry 0.39) at Pt. That isn't given as a value, since it's what is left of large parts that cancel, on which our codes have disagreed.", "By Löwdin's projections, S's p orbital along the axis of Vzz holds 1.43 electrons, and the two across it 1.59 each on average. These counts move charge from anions to cations, so they compare only between sites with like neighbours, and to about 0.03 electron. In our tests an imbalance of under 0.2 electron followed the gradient poorly.", "The remaining notes are on the crystal's structure and ground state.", "The crystal lies 5 meV per atom above another structure of this formula, one built by analogy with a form of PtGeS, in space group Pca2_1."]}, "run_times": {"this_property": ["r²SCAN single point with electric field gradients (24 atoms, 100 k-points): 7 s on 16 vCPUs (AMD EPYC).", "r²SCAN single point (24 atoms, 100 k-points): 14 s on 16 vCPUs (AMD EPYC).", "Together these used 5.6 vCPU-minutes."]}}